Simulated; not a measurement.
{"formula": "MnCuAu6", "space_group": "C2/m", "property": "relaxed structure and formation energy", "method": {"name": "r²SCAN", "program": "our DFT code", "known_error": "On magnetic metals in our tests, it missed measured formation enthalpies by 0.08 eV per atom and volumes by 2% on average. Its competing phases and elements may have used any of our builds. Put on one zero, their energies agreed within 0.13 meV per atom in nine of ten, but about one magnetic run in fifty ended in another state."}, "notes": ["A learned potential took the relaxation's first steps, and DFT finished it. No distortion of lower symmetry was looked for, except any that an order of spins or orbitals brings, so the crystal may be unstable against one.", "The values with spin–orbit coupling rest on a further run, with no atom moved and the spins started along c. All the others leave it out. In our tests on six compounds, our DFT code and VASP differed by 0.01 eV per atom on average in the coupling's effect on the formation energy.", "The hull is built from a list of measured and predicted phases of these elements, in the same method. Most of those were relaxed by a learned potential and then loosely by DFT, which in a few left the potential's cell as it was.", "In our tests the cohesive energies of 22 transition metals missed by 0.4 eV per atom on average, and a compound carries its elements' errors in proportion.", "The states at the Fermi level are averaged over about 0.1 eV.", "A label such as Au1 counts that element's sites, in the structure's order.", "The formation energy is relative to antiferromagnetic δ-Mn (lower in r²SCAN than its usual form), fcc Cu and fcc Au.", "Our list of phases has no other structure of this formula, so none was compared.", "r²SCAN can give a metal moments that are too large, or that the real one lacks, and can choose the wrong order."], "values": {"formation_energy_eV_per_atom": -0.121, "energy_above_hull_meV_per_atom": 21, "cohesive_energy_eV_per_atom": 3.58, "band_gap_eV": 0.0, "states_at_fermi_level_per_eV_per_atom": 0.32, "unenhanced_sommerfeld_coefficient_mJ_per_K2_per_mol_of_atoms": 0.75, "density_g_per_cm3": 16.31, "volume_Å3_per_atom": 16.55, "magnetic_order": "antiferromagnetic", "kind_of_order_is_decided_in_this_method": true, "net_moment_μB_per_formula_unit": 0.0, "formation_energy_with_spin_orbit_eV_per_atom": -0.132, "band_gap_with_spin_orbit_eV": 0.0, "states_at_fermi_level_with_spin_orbit_per_eV_per_atom": 0.33, "dimensions_of_bonding": 3, "is_polar": false, "nearest_neighbours_Å": {"Cu–Au": 2.81, "Au–Au": 2.82, "Mn–Au": 2.86}, "neighbours": {"Mn": "12 Au (4 at 2.86, 6 at 2.87 and 2 at 2.89 Å) [cuboctahedron]", "Cu": "12 Au (4 at 2.81, 2 at 2.86 and 6 at 2.87 Å) [cuboctahedron]", "Au1": "8 Au at 2.82 to 2.87 Å, 3 Cu (1 at 2.86 and 2 at 2.87 Å) and 1 Mn at 2.87 Å [cuboctahedron]", "Au2": "8 Au at 2.84 to 2.90 Å, 3 Mn (2 at 2.86 and 1 at 2.89 Å) and 1 Cu at 2.87 Å [cuboctahedron]", "Au3": "2 Cu at 2.81 Å, 8 Au at 2.84 to 2.90 Å and 2 Mn at 2.87 Å [cuboctahedron]"}, "lowest_mixture_of_other_formulas": [{"formula": "MnAu4", "space_group": "I4/m", "share_of_atoms": 0.625, "formation_energy_eV_per_atom": -0.199, "structure_is_from": "the Materials Project"}, {"formula": "CuAu2", "space_group": "I4/mmm", "share_of_atoms": 0.375, "formation_energy_eV_per_atom": -0.046, "structure_is_from": "Alexandria"}], "energy_above_that_mixture_meV_per_atom": 21}, "structure": {"cell": {"a": 9.154, "b": 4.008, "c": 8.041, "beta": 116.17}, "sites": [["Mn", "2a", 0, 0, 0], ["Cu", "2c", 0, 0, 0.5], ["Au", "4i", 0.2492, 0, 0.3761], ["Au", "4i", 0.2511, 0, 0.8739], ["Au", "4i", 0.4994, 0, 0.2544]], "relaxed_in": "r²SCAN", "before_relaxation": {"source": "a calculated one from the Alexandria database", "space_group": "C2/m", "cell": {"a": 9.145, "b": 4.078, "c": 8.152, "beta": 116.09}, "sites": [["Mn", "2a", 0, 0, 0], ["Cu", "2c", 0, 0, 0.5], ["Au", "4i", 0.2467, 0, 0.375], ["Au", "4i", 0.2513, 0, 0.8744], ["Au", "4i", 0.4985, 0, 0.2537]]}}, "run_times": {"relaxation_and_ground_state": ["The learned potential PET-OMat, first guess at the structure, which DFT may not use (8 atoms): 13 s on 4 vCPUs (AMD EPYC).", "Our DFT code, r²SCAN single point (8 atoms, 81 k-points, spin-polarised): 14 s on 4 vCPUs (AMD EPYC).", "Our DFT code, r²SCAN single point, 12 runs (spin-polarised): from 12 s (8 atoms, 400 k-points, light settings) to 97 s (32 atoms, 128 k-points, light settings) on 16 vCPUs (AMD EPYC), summing to 5.4 min.", "Our DFT code, r²SCAN relaxation, 4 runs (spin-polarised): from 23 s (8 atoms, 288 k-points, 6 steps) to 86 s (16 atoms, 405 k-points, 6 steps) on 16 vCPUs (AMD EPYC), summing to 3.1 min.", "Our DFT code, r²SCAN single point with band energies (16 atoms, 405 k-points, bands at 253 k-points, spin-polarised): 99 s on 16 vCPUs (AMD EPYC).", "Our DFT code, r²SCAN single point with density of states (16 atoms, 98 k-points, 784-point k-mesh for the density of states, spin-polarised): 33 s on 16 vCPUs (AMD EPYC).", "Our DFT code, r²SCAN+SOC single point with density of states (16 atoms, 98 k-points, 784-point k-mesh for the density of states): 2.6 min on 16 vCPUs (AMD EPYC).", "Together these used 3.6 vCPU-hours."]}}